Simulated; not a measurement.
{"formula": "DyP", "space_group": "Fm-3m", "property": "Seebeck coefficient against doping and temperature", "of": {"carriers": "holes"}, "method": {"name": "Boltzmann equation at a constant relaxation time, on HSE06's bands without spin–orbit coupling, as our own script fitted them to its levels and r²SCAN's", "program": "Our DFT code and BoltzTraP2 26.3.1", "known_error": "In our tests on five undoped semimetals at 300 K, it had the wrong sign in two, and missed the measured coefficients by 8 to 79 μV/K, while it gave another, Fe₂VAl, a false gap of about 1 eV. In later tests with our DFT code on ScAs and WSi₂, whose bands overlap by over 1 eV, it had the right signs, and missed their small coefficients by up to 7 μV/K. Our only test on a doped crystal whose bands overlap by over 0.1 eV in r²SCAN was Cu₃SbSe₄, which is really a semiconductor, and there it missed measured coefficients by up to 370 μV/K. Those tests were with spin–orbit coupling."}, "notes": ["BoltzTraP2 interpolated the bands from 454 k-points that symmetry leaves distinct, and misses further points near the edges by about 2 meV.", "Each mass is that of one parabolic band with as many holes and the same conductivity or Seebeck coefficient. Those are of the holes alone, and count the undoped crystal's own among them.", "While one sign of carrier conducts, the coefficient depends on how the relaxation time changes with energy, and not on its length. The second set of values has scattering in proportion to the density of states, which in doped crystals missed measurements by more, nearly always falling short, and sometimes had the wrong sign. Among undoped semimetals it had the measured sign in CoSi, NbP, NbAs, TaAs and ScAs, but on r²SCAN's bands not in Fe₂VAl.", "Doping only moves the Fermi level in the static crystal's bands, which is crude at 10²¹ per cm³. Phonon drag and polarons are left out, and whether the crystal can be so doped or so heated isn't calculated.", "The remaining notes are on the crystal's structure and ground state.", "Dy is calculated as trivalent, with its 4f electrons held in the core, so their moment and levels are left out. Its PAW file is pslibrary's, regenerated with an added f projector that was set by agreement with VASP."], "caution": "Some of these results are doubtful; see the notes after them.", "values": {"net_doping_per_cm3": [1e+18, 1e+19, 1e+20, 1e+21], "seebeck_coefficient_microvolt_per_K": {"300 K": [-6, -6, -4, 17], "600 K": [-10, -10, -6, 29], "900 K": [-13, -12, -7, 39]}, "seebeck_coefficient_with_scattering_by_density_of_states_microvolt_per_K": {"300 K": [-6, -6, -7, 6], "600 K": [-11, -11, -9, 9], "900 K": [-15, -14, -11, 9]}, "conductivity_over_relaxation_time_1e18_per_ohm_m_s": {"300 K": [67, 67, 66, 90], "600 K": [69, 69, 67, 90], "900 K": [72, 71, 70, 91]}, "undoped_seebeck_coefficient_microvolt_per_K": {"300 K": -6, "600 K": -10, "900 K": -13}, "undoped_seebeck_coefficient_with_scattering_by_density_of_states_microvolt_per_K": {"300 K": -6, "600 K": -11, "900 K": -15}, "undoped_conductivity_over_relaxation_time_1e18_per_ohm_m_s": {"300 K": 67, "600 K": 69, "900 K": 72}, "undoped_carriers_of_each_sign_per_cm3": {"300 K": 2.3e+20, "600 K": 2.5e+20, "900 K": 2.7e+20}, "fermi_level_below_the_valence_band_top_eV": {"300 K": [0.3, 0.3, 0.34, 0.64], "600 K": [0.3, 0.3, 0.33, 0.64], "900 K": [0.3, 0.3, 0.33, 0.63]}, "conductivity_mass_in_electron_masses": {"300 K": [0.23, 0.23, 0.24, 0.32], "600 K": [0.24, 0.24, 0.25, 0.32], "900 K": [0.25, 0.26, 0.26, 0.33]}, "seebeck_mass_in_electron_masses": {"300 K": [0.42, 0.42, 0.42, 0.59], "600 K": [0.45, 0.45, 0.46, 0.59], "900 K": [0.48, 0.48, 0.49, 0.6]}, "highest_power_factor_over_relaxation_time_1e10_W_per_m_K2_s": {"300 K": 2.5, "600 K": 7.7, "900 K": 14}, "doping_at_that_power_factor_per_cm3": {"300 K": 1e+21, "600 K": 1e+21, "900 K": 1e+21}, "seebeck_coefficient_at_that_power_factor_microvolt_per_K": {"300 K": 17, "600 K": 29, "900 K": 39}, "overlap_of_these_bands_eV": 0.6}, "structure": {"cell": {"a": 5.665}, "sites": [["Dy", "4a", 0, 0, 0], ["P", "4b", 0.5, 0.5, 0.5]], "relaxed_in": "r²SCAN", "starting_structure": "a calculated one from the Materials Project"}, "ground_state": {"method": "r²SCAN", "program": "our DFT code", "energy_above_hull_meV_per_atom": 0, "magnetic_order_without_4f_moments": "none"}, "notes_on_the_results": {"notes": ["The bands are r²SCAN's, corrected by a fit to HSE06's own levels at 58 k-points. Near the edges the fit misses a point that is left out of it by about 2 meV, on average.", "The bands have an overlap of 0.60 eV, against an overlap of 0.70 eV in r²SCAN. A narrow gap or an overlap can change much with the method, and these results with it. The 4f electrons of Dy are held in the core. That leaves out their moments, which would scatter the carriers, and their levels, which may lie in the gap and trap them.", "Within 0.3 eV of their top, the valence bands have maxima at Γ (one valley, shared by 3 bands).", "These bands leave out spin–orbit coupling, which our DFT code can't give with the PAW files that we made to hold 4f in the core. It would change the coefficient wherever it splits or moves a band's edge, and may well split the holes', which several bands share. In VASP's r²SCAN, the bands have an overlap of 0.73 eV with it, and an overlap of 0.67 eV without.", "If the real crystal has a gap, even HSE06 may leave it too narrow or closed, since the structure was relaxed without one, which can move the bonds that set it.", "The undoped crystal's own electrons and holes change the coefficient by 10 μV/K or more up to 10²⁰ per cm³ at 300 K, up to 10²⁰ at 600 K and up to 10²¹ at 900 K, and the second set's often at heavier doping and lower temperature too. Those values, of which some even have their sign reversed, hang on the overlap, and on giving electrons and holes the same relaxation time.", "The undoped values hang on the overlap, and the coefficient above all on the assumption that electrons and holes have the same relaxation time.", "The highest power factor is sought among the dopings of 10¹⁷ to 10²¹ per cm³ that give the coefficient the carriers' own sign, and leave the Fermi level within 0.5 eV of the overlap. At 300, 600 and 900 K it is still rising at one of those limits. At 300, 600 and 900 K its coefficient is under 100 μV/K in size, so the carriers' own conduction of heat would leave a poor thermoelectric."]}, "run_times": {"this_property": ["Our DFT code, r²SCAN single point with band energies, 6 runs (2 atoms, 10×10×10 k-mesh): from 6 s (bands at 10 k-points) to 8 s (bands at 242 k-points) on 4 vCPUs (Intel Xeon), summing to 42 s.", "Gaussian-process model of a hybrid's correction to the bands, 3 runs: 2 s each on 4 vCPUs (AMD EPYC), summing to 6 s.", "Our DFT code, HSE06 single point with band energies, 2 runs (2 atoms, 5×5×5 k-mesh, light settings): 40 s (bands at 20 k-points) and 87 s (bands at 28 k-points) on 16 vCPUs (Intel Xeon).", "BoltzTraP2, band interpolation and Boltzmann transport (2 atoms, 4 bands, 454 irreducible k-points): 30 s on 4 vCPUs (AMD EPYC).", "BoltzTraP2, band interpolation and search for valleys (2 atoms, 4 bands, 454 irreducible k-points): 41 s on 4 vCPUs (AMD EPYC).", "Together these used 42 vCPU-minutes."]}}